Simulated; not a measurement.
{"formula": "SrLa2S2F4", "space_group": "I4/mmm", "property": "point defect", "of": {"defect": "Y on Sr's site"}, "method": {"name": "HSE06 supercell at one k-point, with the atoms held where r²SCAN left them after a search in PBEsol, and corrected for its size", "program": "VASP 6.6.1, with our DFT code for the band gap and the permittivities, and pydefect 0.10.1 for the correction"}, "notes": ["Charges from +1 to −1 were calculated, in a supercell of 81 atoms whose images lie 12.2 Å apart. There, at one mean-value k-point, away from Γ, VASP relaxed ten defect structures with PBEsol, and then, with r²SCAN, the best at each charge that the defect held. A relaxation stops, often at its first step in the second functional, once it is predicted to gain under 4 meV more in the first or 8 meV in the second, and that gain is counted. One that runs out of steps may have up to 50 meV left. The size correction (after Kumagai and Oba) uses a static permittivity of 11.3 to 14.9 by axis.", "Only the nearest neighbours are listed, so longer bonds may be left out.", "The remaining notes are on the crystal's structure and ground state.", "The gap in r²SCAN is typically 20 to 30% too narrow, by our tests."], "caution": "Some of these results are doubtful; see the notes after them.", "structure": {"cell": {"a": 4.062, "c": 19.747}, "sites": [["Sr", "2a", 0, 0, 0], ["La", "4e", 0, 0, 0.345], ["S", "4e", 0, 0, 0.1966], ["F", "8g", 0, 0.5, 0.0726]], "relaxed_in": "r²SCAN", "starting_structure": "a calculated one, made by putting other elements into a structure from the Materials Project or the Crystallography Open Database and relaxing it with the learned potential PET-OMat"}, "values": {"host_band_gap_eV": 2.75, "stable_charges": [1, 0], "further_charges_may_be_stable": true, "transition_levels": [{"charges": "+1/0", "above_valence_band_eV": 2.7, "below_conduction_band_eV": 0.04, "kind": "shallow donor"}]}, "ground_state": {"method": "r²SCAN", "program": "our DFT code", "energy_above_hull_meV_per_atom": 1, "magnetic_order": "none"}, "notes_on_the_results": {"notes": ["VASP then ran HSE06 on two of the defect's structures and on the perfect cell, with the atoms held. Those are the states that were stable in r²SCAN or might become so, and the hybrid hasn't tested any other charge. The valence-band top is the perfect cell's highest level, moved by r²SCAN's step from its k-point to the true top, and the gap of 2.7 eV is HSE06's by our DFT code.", "As the Fermi level rises through the gap, the defect's charge goes from +1 to 0. (+1/0) is shallow: no deeper state of its electron was found, and a hydrogen-like model with a calculated band mass of 0.58 free-electron masses binds it by roughly 0.042 eV. No negative state was found to be stable in the gap.", "Counting from the valence-band top, the study from r²SCAN's energies, in the same gap, has (+1/0) shallow, about 0.042 eV from the conduction-band bottom by a hydrogen-like model.", "At a charge of +1, it has 8 F at 2.32 Å, where Sr had 8 F at 2.49 Å.", "In HSE06 some of the charge is in a band at a charge of 0, so that state is left out.", "Much of the conduction-band bottom lies on La, whose 4f levels r²SCAN misplaces, so the defect's levels are less sure than usual. At a charge of −1 the extra electrons spread widely from each of the search's usual starting structures that settled in PBEsol, whose conduction band lies too low. So four distorted starting structures were relaxed again at a k-point where that band lies 0.61 eV higher. None gave a settled structure with those electrons localised in the gap. A DX centre isn't ruled out.", "These further numbers aren't settled. A state at a charge of 0 isn't counted, since some of the charge is in a band. If it is counted, then by HSE06's own states, at +1 and 0, (+1/0) lies 0.04 eV inside the conduction band. The energy of so spread an electron depends on the cell. At its one k-point, the perfect crystal's lowest empty level lies 0.37 eV above the conduction-band bottom, and the electron gains up to 0.09 eV by exchange with itself.", "A shallow level's depth isn't the hybrid's own, since the model takes its mass and permittivity from the study in r²SCAN. HSE06 often makes so wide a gap too narrow, by a few tenths of an eV or, in the widest, by over 2 eV, so levels may lie further from one edge or both than is given, and one just inside the true gap may be missed."], "on_the_method": {"known_error": "Twenty donors' levels were 0.13 eV from measured ones on average, but the eight deeper than 0.1 eV were 0.3 off and the worst 1.2."}}, "run_times": {"this_property": ["Our DFT code, r²SCAN single point (9 atoms, 64 k-points): 6 s on 4 vCPUs (Intel Xeon).", "Our DFT code, HSE06 single point with band energies (9 atoms, 64 k-points, bands at 1 k-point): 9.2 min on 16 vCPUs (Intel Xeon).", "Our DFT code, r²SCAN single point with band energies (9 atoms, 147 k-points, bands at 4 k-points): 8 s on 4 vCPUs (Intel Xeon).", "Our DFT code, r²SCAN DFPT Γ-point phonons, permittivity and Born charges with their ground state (9 atoms, 100 k-points, further k-points of its own for the field's response): 20 s on 16 vCPUs (AMD EPYC).", "pydefect, finite-size charge corrections, 10 runs: 2 to 3 s each on 4 vCPUs, summing to 26 s.", "Its runs, timed or not, include those on the perfect crystal, and the semilocal search for the defect's structures."]}}